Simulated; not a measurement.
{"formula": "InAl7N8", "space_group": "Cm", "property": "a dopant's or impurity's charge states, levels and formation energy", "of": {"defect": "Se on N's site", "site": ["N", "2a", 0.6919, 0, 0.0059]}, "series": ["Guests on N's site in InAl7N8 (Cm)", "Se on N's site in different crystals"], "results": {"r²SCAN": {"method": {"name": "r²SCAN supercell at one k-point, searched from several starting structures in PBEsol, corrected for its size, and set against HSE06's band edges, with the energies of the states that are stable or nearly so from a larger supercell of 128 atoms", "program": "VASP 6.6.1 for the supercells and the alignment of the band edges, and our DFT code for the host's permittivities, gap in HSE06 and competing phases, with our own scripts for the search, the relaxations and the size correction", "known_error": "As it's run here, 16 levels of single donors were 0.12 eV from measured ones on average, or 39% of their mean depth. It gave no value for 4 more, which may be the harder ones. The tests of the method as it's run here weren't blind: the calculation, and our rules for which values count, were refined after results on those cases had been seen, though nothing was fitted to them. With earlier builds and no larger supercell, a blind test missed our pass mark on 20 donors, whose depths were 0.15 eV from measured ones on average (75% of the mean depth). Formation energies were checked only for 8 interstitial 3d metals in Si, and were 0.43 eV (16%) from measured ones on average, and mostly too low.", "formation_energies": "They are VASP's, all lowered by 0.14 eV, which is our DFT code's difference from it on single points at a charge of +1, each with its own elements. That is because VASP's PAW files here are lighter."}, "values": {"host_band_gap_in_HSE06_eV": 4.53, "stable_charges": [1, 0], "further_charges_may_be_stable": true, "transition_levels": [{"charges": "+1/0", "above_valence_band_eV": null, "below_conduction_band_eV": null}], "formation_energy_with_fermi_level_at_valence_band_top_eV": {"+1": 0.95, "0": null, "-1": 10.67}, "formation_energy_with_fermi_level_in_mid_gap_eV": 3.22, "growth_for_these_energies": {"chemical_potentials_from_elements_at_0_K_eV": {"Se": -1.36, "N": -0.2}, "in_equilibrium_with": ["the phases into which the crystal would decompose, in its place", "elemental In", "solid InN from the Materials Project", "solid InSe from the Materials Project"]}, "unpaired_electrons": {"+1": 0, "0": 1}}, "bader_charges": {"method": "Bader's partition of r²SCAN's density in our DFT code, on VASP's structures and spins, in units of e. They are usually much smaller than formal charges.", "by_the_cell's_charge": {"+1": {"guest": -1.66, "atom_that_it_replaces": -2.48, "nearest_neighbours": [{"element": "Al", "count": 4, "mean_charge": 2.48, "in_the_perfect_crystal": 2.5}]}}}, "second_code": {"method": "Our DFT code repeated the stable states in r²SCAN as single points on VASP's structures and spins, with its own PAW files and its own energies of the elements. It then searched each for a lower electronic state, with the spin free and the atoms held. The structures, the band edges, any change in a larger supercell and any hydrogen-like estimate are taken from the first calculation, so those aren't checked. For a localised carrier only the closed shell at its structure was repeated, since its energy is taken from that.", "formation_energy_from_the_elements_in_mid_gap": {"VASP_eV": 2.19, "dft_eV": 2.05, "difference_as_percent": -6.4}, "search_by_charge": {"+1": "It found no state more than 0.05 eV lower."}}}, "HSE06": {"method": {"name": "HSE06 supercell at one k-point, with the atoms relaxed from where r²SCAN left them after a search in PBEsol, and corrected for its size, with r²SCAN's changes of energy in a larger supercell of 128 atoms", "program": "Our DFT code, after the semilocal runs in VASP 6.6.1, with our own scripts for the search, the relaxations and the size correction", "known_error": "As it's run here, 19 levels of single donors were 0.10 eV from measured ones on average, or 32% of their mean depth. It gave no value for 1 more, which may be the harder ones. The tests of the method as it's run here weren't blind: the calculation, and our rules for which values count, were refined after results on those cases had been seen, though nothing was fitted to them. With an earlier build of VASP, no larger supercell and the atoms held, a blind test missed our pass mark on 20 donors, whose depths were 0.13 eV from measured ones on average (59% of the mean depth)."}, "values": {"host_band_gap_eV": 4.54, "stable_charges": [1, 0], "further_charges_may_be_stable": true, "transition_levels": [{"charges": "+1/0", "rests_on": "a hydrogen-like model with r²SCAN's band mass", "above_valence_band_eV": 4.49, "below_conduction_band_eV": 0.05, "kind": "shallow donor"}]}}, "DD-RSH-CAM": {"method": {"name": "DD-RSH-CAM supercell at one k-point, with the atoms relaxed from where r²SCAN left them after a search in PBEsol, and corrected for its size, with r²SCAN's changes of energy in a larger supercell of 128 atoms", "program": "Our DFT code, after the semilocal runs in VASP 6.6.1, with our own scripts for the search, the relaxations and the size correction", "known_error": "As it's run here, 20 levels of single donors were 0.15 eV from measured ones on average, or 50% of their mean depth, and mostly too deep. The tests of the method as it's run here weren't blind: the calculation, and our rules for which values count, were refined after results on those cases had been seen, though nothing was fitted to them. With an earlier build of VASP, no larger supercell and the atoms held, a blind test missed our pass mark on 17 donors, whose depths were 0.19 eV from measured ones on average (79% of the mean depth)."}, "values": {"host_band_gap_eV": 5.22, "stable_charges": [1, 0], "further_charges_may_be_stable": true, "transition_levels": [{"charges": "+1/0", "rests_on": "a hydrogen-like model with r²SCAN's band mass", "above_valence_band_eV": 5.16, "below_conduction_band_eV": 0.05, "kind": "shallow donor"}]}}}, "agreement": "The functionals r²SCAN, HSE06 and DD-RSH-CAM agree that this defect can turn positive (a donor level), and that it is stable at a charge of +1 and 0. A level counts here however deep it is, and needn't dope the crystal. Further charges may be stable in each. The one level that can be compared is (+1/0): HSE06 and DD-RSH-CAM make it shallow by the same hydrogen-like model, and differ by under 1% of the gap. Levels that aren't settled in r²SCAN are left out of this comparison, and may differ more. These results aren't independent: the hybrids start from r²SCAN's structures and spins, or from each other's, and try no other charge, and r²SCAN takes HSE06's band edges.", "formation_energy_from_the_elements_in_mid_gap": {"about": "The guest comes from its element at 0 K, and any atom that it replaces returns to its own, so no compound limits their chemical potentials. The Fermi level is in the middle of HSE06's gap, and each method has its own lowest charge there. The elements have r²SCAN's structures and magnetic orders in each method, but for weak moments and moves worth under 0.05 eV, and any change that r²SCAN found in a larger supercell is added in each. Unless it's noted otherwise, the r²SCAN and rev-vdW-DF2 values are VASP's, shifted by our DFT code's difference from it on single points in r²SCAN. The HSE06 value comes from the same code and supercells as its levels, with no dispersion forces. The rev-vdW-DF2 value comes from single points in VASP on r²SCAN's structures and spins, at each charge within 0.5 eV of the lowest in r²SCAN. HSE06's and rev-vdW-DF2's formation energies haven't been checked against measurements.", "r²SCAN": {"program": "VASP, shifted towards our DFT code", "charge": 1, "energy_eV": 2.05}, "HSE06": {"program": "our DFT code", "charge": 1, "energy_eV": 1.81, "by_charge_with_fermi_level_at_valence_band_top_eV": {"+1": -0.46}}, "rev-vdW-DF2": {"program": "VASP, shifted towards our DFT code", "charge": 1, "energy_eV": 2.35}, "agreement": {"on_the_sign": "they agree", "spread_eV": 0.54, "spread_as_percent_of_the_mean_size": 26}}, "explaining_quantities": {"about": "These are for the first supercell, and the charges that came out stable, except those whose energy is only an estimate. Each functional relaxes from the last one's structure, and stops once it's predicted to gain under 8 meV more (16 in r²SCAN, after its first step), so distances may be a few hundredths of an Å off its own minimum, or still the last one's. One k-point can split bonds that should be equal, by as much as 6% for a soft centre in a narrow gap, and so a splitting of that size doesn't show a real distortion. A guest's move off its site may be false too. Orbitals are Kohn–Sham ones at the supercell's one k-point, which misses the band edges, and count from that functional's own valence-band top with no correction for the cell's charge, so they aren't transition levels. The nearest atoms needn't all be bonded.", "host_band_edges_on_r²SCAN's_structure_with_the_mean_potentials_aligned": {"r²SCAN": {"valence_band_top_eV": 0.0, "conduction_band_bottom_eV": 3.81}, "HSE06": {"valence_band_top_eV": -0.63, "conduction_band_bottom_eV": 3.9}}, "host_static_permittivity_in_r²SCAN_principal_values": [8.3, 8.3, 9.5], "r²SCAN": {"moments_and_shares": "within VASP's atomic spheres", "nearest_atoms_of_the_replaced_atom_Å": {"Al": [1.93, 1.93, 1.93, 1.95]}, "by_charge": {"+1": {"nearest_atoms_Å": {"Al": [2.31, 2.32, 2.32, 2.46]}, "guest_off_its_site_Å": 0.1, "largest_move_of_a_host_atom_Å": 0.62, "the_cell's_moment_μB": 0, "highest_filled_orbital": {"eV": -0.17, "percent_on_the_guest": 4}, "lowest_empty_orbital": {"eV": 4.53, "percent_on_the_guest": 1}}, "0": {"is_settled": false, "nearest_atoms_Å": {"Al": [2.32, 2.33, 2.33, 2.48]}, "guest_off_its_site_Å": 0.14, "largest_move_of_a_host_atom_Å": 0.67, "percent_of_the_trapped_carrier_on_the_guest": 0}}}, "HSE06": {"moments_and_shares": "Hirshfeld's and Voronoi's, in our DFT code", "nearest_atoms_of_the_replaced_atom_Å": {"Al": [1.93, 1.93, 1.93, 1.95]}, "by_charge": {"+1": {"nearest_atoms_Å": {"Al": [2.33, 2.33, 2.33, 2.46]}, "guest_off_its_site_Å": 0.12, "largest_move_of_a_host_atom_Å": 0.63, "the_cell's_moment_μB": 0, "highest_filled_orbital": {"eV": -0.19, "percent_on_the_guest": 7}, "lowest_empty_orbital": {"eV": 5.3, "percent_on_the_guest": 1}}}}, "DD-RSH-CAM": {"moments_and_shares": "Hirshfeld's and Voronoi's, in our DFT code", "nearest_atoms_of_the_replaced_atom_Å": {"Al": [1.93, 1.94, 1.94, 1.96]}, "by_charge": {"+1": {"nearest_atoms_Å": {"Al": [2.33, 2.34, 2.34, 2.47]}, "guest_off_its_site_Å": 0.12, "largest_move_of_a_host_atom_Å": 0.63, "the_cell's_moment_μB": 0, "highest_filled_orbital": {"eV": -0.2, "percent_on_the_guest": 8}, "lowest_empty_orbital": {"eV": 6.08, "percent_on_the_guest": 1}}}}}, "structure": {"host": {"relaxed_in": "r²SCAN", "relaxed_by": "our DFT code", "cell": {"a": 10.17, "b": 6.315, "c": 7.464, "beta": 132.77}, "sites": [["In", "2a", 0, 0, 0], ["Al", "2a", 0.0872, 0, 0.6678], ["Al", "2a", 0.5008, 0, 0.0076], ["Al", "2a", 0.5767, 0, 0.6676], ["Al", "4b", 0.2497, 0.2528, 0.5039], ["Al", "4b", 0.3373, 0.2498, 0.1753], ["N", "2a", 0.2086, 0, 0.0022], ["N", "2a", 0.277, 0, 0.6695], ["N", "2a", 0.6919, 0, 0.0059], ["N", "2a", 0.7506, 0, 0.6437], ["N", "4b", 0.0273, 0.2674, 0.1858], ["N", "4b", 0.439, 0.2528, 0.5054]], "starting_structure": "an ordered model of a disordered alloy, made by putting other elements into a structure from the Materials Project or the Crystallography Open Database and relaxing it with the learned potential PET-OMat"}, "defect_in_r²SCAN": {"supercell_vectors_Å": [[-5.07, 6.315, 5.478], [5.07, 6.315, -5.478], [-5.1, 6.315, -5.481]], "the_16_nearest_atoms_from_the_guest_by_charge_Å": {"+1": [["Al", 0.76, 0.0, -2.18], ["Al", 0.85, -1.85, 1.1], ["Al", 0.85, 1.85, 1.1], ["Al", -2.46, 0.0, 0.01], ["N", -2.51, 0.0, -1.89], ["N", -2.6, -1.52, 1.04], ["N", -2.6, 1.52, 1.04], ["N", 0.09, -1.6, 2.79], ["N", 0.09, 1.61, 2.79], ["N", 0.3, -3.21, -0.01], ["N", 0.31, 3.22, -0.01], ["In", 3.24, 0.0, -0.04], ["N", 0.07, -1.62, -2.81], ["N", 0.07, 1.62, -2.81], ["N", 2.61, 0.0, -2.03], ["N", 2.69, -1.72, 1.02]], "0, not settled": [["Al", 0.73, 0.0, -2.21], ["Al", 0.88, -1.85, 1.11], ["Al", 0.88, 1.84, 1.11], ["Al", -2.48, 0.0, 0.02], ["N", -2.47, 0.0, -1.92], ["N", -2.53, 1.55, 1.06], ["N", -2.53, -1.55, 1.06], ["N", 0.35, 3.21, -0.01], ["N", 0.35, -3.21, -0.01], ["N", 0.12, 1.6, 2.81], ["N", 0.12, -1.6, 2.81], ["N", 0.08, 1.64, -2.82], ["N", 0.08, -1.64, -2.82], ["In", 3.31, 0.0, -0.11], ["N", 2.53, 0.0, -2.14], ["N", 2.7, 1.71, 1.03]]}}}, "notes": {"on all the methods": ["Charges from +1 to −1 were calculated, in a supercell of 64 atoms whose images lie 9.8 Å apart. There, at one mean-value k-point, away from Γ, VASP relaxed 96 defect structures with PBEsol, and then, with r²SCAN, the best at each charge that the defect held. A relaxation stops, often at its first step in the second functional, once it is predicted to gain under 4 meV more in the first or 8 meV in the second (16 after its first step), and that gain is counted. One that runs out of steps may have up to 50 meV left. The size correction (after Kumagai and Oba) uses a static permittivity of 8.3 to 9.5 by axis. Of the structures in PBEsol, 8 began from random distortions on the reported site, at charges of +1 and 0. Where PBEsol left other forms near the best there, the lowest few were relaxed in r²SCAN too. That stage found no clearly lower state that is counted. Each of three sites of N had its own search through the charges. The numbers here are for the site N3, on which the defect costs least in r²SCAN, to within 0.05 eV, at a charge of 0. Of the six sites that N has, only three were calculated.", "The levels on the other sites are only for information, and are from r²SCAN's energies in the first supercell, counted from HSE06's valence-band top. On N2 it costs 0.65 eV more in mid-gap, and has (+1/0) shallow, about 0.054 eV from the conduction-band bottom by a hydrogen-like model. On N5 it costs 1.51 eV more in mid-gap, and has (+1/0) at 4.14 eV.", "Only the nearest neighbours are listed, so longer bonds may be left out.", "An element's sites are numbered in the order in which the structure lists them.", "Every value leaves out spin–orbit coupling, which in r²SCAN hardly changes the host's gap.", "The host was relaxed with its symmetry kept. On a coarser k-mesh that both codes took, VASP's gap with the supercell's PAW files differs from our DFT code's in HSE06 by −0.011 eV (−0.2%), and in DD-RSH-CAM by −0.041 eV (−0.8%). The conduction-band bottom is set by our DFT code's gap, so depths below it from VASP's cells would change by as much against VASP's own.", "DD-RSH-CAM's share of exact exchange comes from the electronic permittivity in r²SCAN, and wasn't made self-consistent. Fitted to the screening in the random-phase approximation on r²SCAN's bands, its inverse range is 1.43 Å⁻¹.", "The search can still miss a lower structure. In 91 settled defects of a random sample, twelve further random starting structures at each charge that they held lowered the least energy at some Fermi level by over 0.1 eV in 11, in r²SCAN's first supercell. The median of those falls was 0.4 eV (17% of the gap), and the largest 1.9 eV. Counting unstable charges too, 27 of 424 states fell by over 0.1 eV. This record's values include no such further random structures.", "To scale any error here, 0.1 eV is 2.2% of this crystal's gap in HSE06. The tests and other runs of ours that the methods' notes cite mostly used earlier builds of the programs."], "on r²SCAN": ["Aligned by the mean electrostatic potential, HSE06's valence-band top lies 0.63 eV below r²SCAN's, and its conduction-band bottom 0.09 eV above r²SCAN's, whose gap is 3.81 eV with the supercell's settings. Unless it is said below, a deep level stays put while those edges move, so its depth changes by that edge's shift.", "With r²SCAN, VASP also relaxed the states that are stable or nearly so in a larger supercell, of 128 atoms whose images lie 12.0 Å apart, and corrected them likewise. That changed their energies by −0.07 eV at +1 and −0.04 eV at 0 with the electron trapped. The results include those changes, while the structures and the relaxation that follows a capture are the first cell's. Any other charge takes the change of the nearest one that was repeated without a trapped carrier. Counting from the valence-band top, the first cell alone gave (+1/0) at 4.33 eV. Not all of that is settled.", "It isn't known whether the defect can turn negative.", "At a charge of +1, it has 4 Al at 2.31 to 2.46 Å, where N had 4 Al at 1.94 Å. At a charge of 0 the defect has the localised electron. 33% of its orbital is on one In, with 43% in all on four N nearby. The In's 4 bonds to N, of 2.09 to 2.20 Å, lengthen by between 0.06 and 0.19 Å, and its bond to Se, of 3.24 Å, lengthens by 0.07 Å.", "By these energies the crystal can't form from N₂ at 1000 K and 1 bar (−1.03 eV for N), so, of the growths that its competing phases allow, the one that needs the least of that gas is taken, whether or not it is the best. These energies put the crystal 45 meV per atom above its competing phases of other formulas, so it is taken as level with them, which narrows the chemical potentials' range or fixes them.", "The following capture's numbers are only for information, and aren't settled, since the energy of one of its two charges isn't. At a charge of 0 the defect can capture a hole from the valence-band top, which frees 4.36 eV. The atoms then move, by 1.6 amu^½ Å in mass-weighted distance, and give 0.89 eV to phonons, so the emission peaks at 3.46 eV. Of that relaxation, 0.23 eV is the correction for the cell's size, mostly for the ions' polarisation beyond it. The motion and its forces are only those within the cell. By the forces that set off that motion, the phonons' mean energy is 75 meV, and so the Huang–Rhys factor is 12. That makes the band 0.61 eV wide at half its height in the cold, and 0.64 eV at 300 K. The two states' parabolas cross 3.4 eV up, which is the classical barrier to capture without light. Any error in HSE06's gap passes into these energies.", "At a charge of 0 the electron is loosely trapped. In our tests such ones came out up to 1.1 eV deeper than in HSE06, so that charge's energy and levels aren't settled.", "These numbers aren't settled, and are only for information. With the Fermi level at the valence-band top, the formation energy came out at 5.31 eV at a charge of 0. A localised carrier's energy is from an orbital of the distorted cell without it, and moves with its band edge from r²SCAN to HSE06. Counted from the valence-band top, the runs put the level (+1/0) at 4.36 eV.", "The supercell's shape and volume were held, and the strain around this Se reaches its images, so the formation energies may be too high or too low.", "HSE06 often makes so wide a gap too narrow, by a few tenths of an eV or, in the widest, by over 2 eV, so levels may lie further from one edge or both than is given, and one just inside the true gap may be missed. The edges' error also passes into the formation energies of charged states, and of those with a shallow or localised carrier.", "The chemical potentials rest on energies at 0 K in r²SCAN, by our DFT code, of the elements, the host and any competing phases, each relaxed within its symmetry and searched for lower magnetic states in small cells. Those phases were picked from lists of known and predicted crystals by earlier calculations and learned potentials' estimates, so one may have been missed. Unmeasured cells that seem to be only the host with a little of the guest weren't counted."], "on HSE06": ["Our DFT code then relaxed the perfect cell and four of the defect's structures in HSE06, on the same lattice. The perfect cell's atoms moved by up to 0.01 Å, which gained 0.01 eV, and the defect's structures were given the same moves beforehand. The valence-band top and the gap of 4.54 eV are HSE06's by our DFT code for the crystal's own cell, whose atoms were relaxed likewise, but on a k-mesh and with its symmetry kept. That widened the gap by 0.01 eV.", "At each structure's end our DFT code searched for a lower electronic state, with the net spin free. The atoms were held in that search, so it can miss a state that is lower only once they have moved. For the states that count it found none more than 0.03 eV lower.", "With r²SCAN, VASP also relaxed the states that are stable or nearly so in a larger supercell, of 128 atoms whose images lie 12.0 Å apart, and corrected them likewise. That changed their energies by −0.07 eV at +1 and −0.04 eV at 0. HSE06 wasn't run in that cell, and its energies at those charges are given the same changes. Any other charge takes the change of the nearest one that was repeated without a trapped carrier. Where its own electron is spread and not trapped, that state takes the change of the one without it.", "As the Fermi level rises through the gap, the defect's charge goes from +1 to 0. (+1/0) is shallow: no deeper state of its electron was found, and a hydrogen-like model with a calculated band mass of 0.3 free-electron masses binds it by roughly 0.054 eV. No negative state was found to be stable in the gap (but no starting structure put a second electron into the first one's distortion).", "Counting from the valence-band top, the study from r²SCAN's energies, in HSE06's gap of 4.53 eV on r²SCAN's structure, has (+1/0) at 4.36 eV. That study's energy at a charge of 0 isn't plain r²SCAN's, whose self-interaction tends to spread a carrier. The trapped electron's energy is taken from its orbital, as calculated in the same structure without that carrier. Not all of that study's levels are settled.", "At a charge of +1, it has 4 Al at 2.33 to 2.46 Å, where N had 4 Al at 1.94 Å.", "The defect's own relaxation in HSE06 gained 0.01 eV at +1, 0.00 eV at 0 and 0.01 eV at −1.", "A shallow level's depth isn't the hybrid's own, since the model takes the mass and permittivity that the study in r²SCAN used. HSE06 often makes so wide a gap too narrow, by a few tenths of an eV or, in the widest, by over 2 eV, so levels may lie further from one edge or both than is given, and one just inside the true gap may be missed."], "on DD-RSH-CAM": ["Our DFT code then relaxed the perfect cell and four of the defect's structures in DD-RSH-CAM, on the same lattice. The perfect cell's atoms moved by up to 0.01 Å, which gained 0.01 eV, and the defect's structures were given the same moves beforehand. The valence-band top and the gap of 5.22 eV are DD-RSH-CAM's by our DFT code for the crystal's own cell, whose atoms were relaxed likewise, but on a k-mesh and with its symmetry kept. That widened the gap by 0.01 eV. DD-RSH-CAM's share of exact exchange falls from 100% at short range to 22% at long range, which is the inverse of the crystal's electronic permittivity, and is half way between at 0.3 Å.", "At each structure's end our DFT code searched for a lower electronic state, with the net spin free. The atoms were held in that search, so it can miss a state that is lower only once they have moved. For the states that count it found none more than 0.03 eV lower.", "With r²SCAN, VASP also relaxed the states that are stable or nearly so in a larger supercell, of 128 atoms whose images lie 12.0 Å apart, and corrected them likewise. That changed their energies by −0.07 eV at +1 and −0.04 eV at 0. DD-RSH-CAM wasn't run in that cell, and its energies at those charges are given the same changes. Any other charge takes the change of the nearest one that was repeated without a trapped carrier. Where its own electron is spread and not trapped, that state takes the change of the one without it.", "As the Fermi level rises through the gap, the defect's charge goes from +1 to 0. (+1/0) is shallow: no deeper state of its electron was found, and a hydrogen-like model with a calculated band mass of 0.3 free-electron masses binds it by roughly 0.054 eV. No negative state was found to be stable in the gap (but no starting structure put a second electron into the first one's distortion).", "Counting from the valence-band top, the study from r²SCAN's energies, in HSE06's gap of 4.5 eV, has (+1/0) at 4.36 eV. That puts (+1/0) 0.17 eV below HSE06's conduction-band bottom. That study's energy at a charge of 0 isn't plain r²SCAN's, whose self-interaction tends to spread a carrier. The trapped electron's energy is taken from its orbital, as calculated in the same structure without that carrier. Not all of that study's levels are settled.", "At a charge of +1, it has 4 Al at 2.33 to 2.47 Å, where N had 4 Al at 1.94 Å.", "The defect's own relaxation in DD-RSH-CAM gained 0.01 eV at +1, 0.01 eV at 0 and 0.02 eV at −1.", "A shallow level's depth isn't the hybrid's own, since the model takes the mass and permittivity that the study in r²SCAN used."]}, "run_times": ["HSE06 single point, with a search for lower states, in our DFT code (64 atoms): 89 s on 8 vCPUs (AMD EPYC).", "HSE06 relaxation, with a search for lower states, in our DFT code, 5 runs (64 atoms): 68 to 2,783 s each on 8 vCPUs (AMD EPYC, Intel Xeon).", "HSE06 band edges of the host in our DFT code (16 atoms): 20 s on 16 vCPUs (AMD EPYC).", "HSE06 relaxation of the host's own cell in our DFT code (16 atoms): 82 s on 8 vCPUs (Intel Xeon).", "HSE06 band edges of the host in our DFT code (16 atoms): 69 s on 8 vCPUs (Intel Xeon).", "DD-RSH-CAM single point, with a search for lower states, in our DFT code (64 atoms): 201 s on 8 vCPUs (AMD EPYC).", "DD-RSH-CAM relaxation, with a search for lower states, in our DFT code, 5 runs (64 atoms): 85 to 655 s each on 8 vCPUs (AMD EPYC).", "DD-RSH-CAM band edges of the host in our DFT code (16 atoms): 29 s on 16 vCPUs (AMD EPYC).", "DD-RSH-CAM relaxation of the host's own cell in our DFT code (16 atoms): 123 s on 8 vCPUs (Intel Xeon).", "DD-RSH-CAM band edges of the host in our DFT code (16 atoms): 55 s on 8 vCPUs (Intel Xeon).", "HSE06 single point of a reference in our DFT code, 2 runs (2 to 3 atoms): 8 to 26 s each on 8 vCPUs (AMD EPYC).", "r²SCAN single point, with a search for lower states, in our DFT code, 3 runs (64 atoms): 17 to 45 s each on 8 vCPUs (AMD EPYC).", "r²SCAN single point of a reference in our DFT code, 2 runs (2 to 3 atoms): 3 to 4 s each on 8 vCPUs (AMD EPYC)."]}